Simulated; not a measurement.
{"formula": "SrCuF4", "space_group": "I4/mcm", "property": "dielectric response", "method": {"name": "PBEsol+U (U = 7 eV on Cu) perturbation theory, at 0 K, in its magnetic order", "program": "dft", "known_error": "In our tests of PBEsol on magnetic insulators, nearly all with a U, the electronic permittivity was typically 17% above the measured one (17 crystals, whose mean errors ran from 5 to 40%), and the static one typically 15% off, mostly too high, and at worst by about 43% (19, many measured at room temperature)."}, "notes": ["The indices and the reflectance, at normal incidence, hold well below the gap and above the vibrations, and the polarisability is by Clausius and Mossotti's relation. A single permittivity is a mean over directions, and the single index and the reflectance follow from the mean electronic permittivity. The principal indices are listed lowest first, and the birefringence is their spread.", "Tensors have x along a and y in the plane of a and b, and a Born tensor is that of the atom at its site's listed position, with a row for each direction of the field.", "The listed frequencies are harmonic, at Γ and transverse, with each degenerate set given once. Stability away from Γ wasn't calculated.", "The remaining notes are on the crystal's structure and ground state.", "r²SCAN can choose the wrong magnetic order, or give one to a crystal that really has none."], "caution": "The crystal's structure or ground state is in some doubt; see the notes after the results.", "structure": {"cell": {"a": 5.66, "c": 10.592}, "sites": [["Sr", "4a", 0, 0, 0.25], ["Cu", "4d", 0, 0.5, 0], ["F", "16l", 0.1697, 0.6697, 0.124]], "relaxed_in": "r²SCAN", "starting_structure": "a measured one from the Crystallography Open Database"}, "values": {"static_permittivity": 7.01, "electronic_permittivity": 2.47, "ionic_permittivity": 4.55, "refractive_index": 1.57, "principal_refractive_indices": [1.559, 1.559, 1.595], "birefringence": 0.035, "reflectance_below_the_gap": 0.049, "electronic_polarisability_Å3_per_formula_unit": 6.6, "static_permittivity_tensor": [[7.42, 0, 0], [0, 7.42, 0], [0, 0, 6.2]], "electronic_permittivity_tensor": [[2.43, 0, 0], [0, 2.43, 0], [0, 0, 2.54]], "born_charges_e": [{"site": "Sr", "mean": 2.52, "tensor": [[2.54, 0, 0], [0, 2.54, 0], [0, 0, 2.48]]}, {"site": "Cu", "mean": 1.95, "tensor": [[1.79, 0.45, 0], [0.45, 1.79, 0], [0, 0, 2.25]]}, {"site": "F", "mean": -1.12, "tensor": [[-1.08, -0.03, -0.28], [-0.03, -1.08, -0.28], [-0.27, -0.27, -1.18]]}], "infrared_active_frequencies_cm-1": [92, 146, 171, 206, 240, 287, 456, 466], "permittivity_that_each_adds": [1.32, 0.72, 0.74, 0.18, 0.49, 0.55, 0.31, 0.24], "other_optical_frequencies_cm-1": [72, 104, 113, 176, 200, 201, 230, 236, 238, 251, 266, 305, 364, 456, 485, 488], "highest_polar_longitudinal_frequency_cm-1": 543}, "ground_state": {"method": "r²SCAN", "program": "dft", "energy_above_hull_meV_per_atom": 0, "magnetic_order": "antiferromagnetic"}, "notes_on_the_results": {"notes": ["Perturbation theory here doesn't take r²SCAN with spin, so the crystal was relaxed again in PBEsol+U, with a U of 7 eV on Cu. These results are for that crystal, and the structure that is given is the one from which it began. The new cell is 0.8% smaller, and its gap on the k-mesh is 3.52 eV.", "Of the 4.55 that the ions add to the mean permittivity, 1.32 comes from the vibration at 92 cm⁻¹ (kinetic energy 72% Cu and 28% F), 0.74 from that at 171 cm⁻¹ (81% F and 17% Sr) and 0.72 from that at 146 cm⁻¹ (52% Sr, 31% Cu and 17% F). The polar vibrations' mean frequency, weighted by what each adds and taken over inverse squares, is 138 cm⁻¹.", "The lowest optical vibration's kinetic energy is 96% F, and the highest one's 100% F.", "The structure's symmetry forbids piezoelectricity.", "The remaining notes are on the crystal's structure and ground state.", "Learned potentials relaxed some other structures of this formula and put them higher, and DFT didn't calculate them, so one may still be lower.", "Without a U, the gap in r²SCAN of a compound with moments on an open d shell can be several times too narrow."]}, "run_times": {"this_property": ["PBEsol+U single point, 5 runs (24 atoms, spin-polarised): from 5 s (16 k-points, light settings) to 46 s (36 k-points) on 4 vCPUs, summing to 2.4 min.", "PBEsol+U search for the lowest filling of the orbitals, 2 runs (24 atoms, 8 k-points, spin-polarised, light settings): 15 to 39 s each on 4 vCPUs.", "PBEsol+U relaxation (24 atoms, 36 k-points, spin-polarised, 5 steps): 44 s on 16 vCPUs (Intel Xeon).", "PBEsol+U single point with band energies, 2 runs (24 atoms, 128 k-points, spin-polarised): 14 s (bands at 12 k-points) and 16 s (bands at 43 k-points) on 16 vCPUs (AMD EPYC).", "PBEsol+U DFPT Γ-point phonons, permittivity and Born charges with their ground state (24 atoms, 36 k-points, spin-polarised): 7.8 min on 16 vCPUs (AMD EPYC).", "Together these used 2.6 vCPU-hours."]}}